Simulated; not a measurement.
{"formula": "NaTlHfCl6", "space_group": "P-31c", "property": "electric field gradients and quadrupole couplings", "method": {"name": "r²SCAN+rVV10", "program": "dft", "known_error": "In our tests on 74 crystals, 83 quadrupole couplings of various elements lay typically 10% from the measured ones, and within 25% four times in five, though small ones can be far off."}, "notes": ["The gradients are for atoms at rest. Vzz is the tensor's principal value of largest size. A coupling is the size of eQVzz/h, for the isotope's tabulated quadrupole moment Q (Stone, IAEA, INDC(NDS)-0833, 2021).", "Spin–orbit coupling is left out, which can move the gradients at and beside Tl and Hf. In our tests it moved some heavy elements' by next to nothing, and Bi's in Bi₂Se₃ by over half.", "We haven't compared a gradient at Tl with measurement, so the known error doesn't cover it.", "The remaining notes are on the crystal's structure and ground state.", "The gap of a halide in r²SCAN+rVV10 is typically 25 to 35% too narrow, by our tests.", "With spin–orbit coupling a gap in r²SCAN+rVV10 is usually too narrow, so it needn't be nearer the real one than the gap without."], "structure": {"cell": {"a": 6.914, "c": 12.813}, "sites": [["Na", "2c", "1/3", "2/3", 0.25], ["Tl", "2b", 0, 0, 0], ["Hf", "2d", "2/3", "1/3", 0.25], ["Cl", "12i", 0.0329, 0.3908, 0.6383]], "relaxed_in": "r²SCAN+rVV10", "starting_structure": "a calculated one from the Alexandria database"}, "values": {"sites": {"Na": {"Vzz_1e21_V_per_m2": 0.21, "asymmetry": 0.0, "isotope": "23Na", "quadrupole_coupling_size_MHz": 0.533, "highest_NQR_line_MHz": 0.267}, "Tl": {"Vzz_1e21_V_per_m2": -0.079, "asymmetry": 0.0}, "Hf": {"Vzz_1e21_V_per_m2": -1.3, "asymmetry": 0.0, "isotope": "177Hf", "quadrupole_coupling_size_MHz": 106, "highest_NQR_line_MHz": 22.8}, "Cl": {"Vzz_1e21_V_per_m2": 6.68, "asymmetry": 0.28, "Vzz_axis": "towards a neighbouring Hf", "isotope": "35Cl", "quadrupole_coupling_size_MHz": 13.2, "highest_NQR_line_MHz": 6.68}}}, "ground_state": {"method": "r²SCAN+rVV10", "program": "dft", "energy_above_hull_meV_per_atom": 38, "magnetic_order": "none"}, "notes_on_the_results": {"notes": ["By Löwdin's projections, Cl's p orbital along the axis of Vzz holds 1.74 electrons, and the two across it 1.86 each on average. These counts move charge from anions to cations, so they compare only between sites with like neighbours, and to about 0.03 electron. In our tests an imbalance of under 0.2 electron followed the gradient poorly."]}, "run_times": {"this_property": ["r²SCAN+rVV10 single point with electric field gradients (18 atoms, 75 k-points): 71 s on 4 vCPUs (Intel Xeon).", "r²SCAN+rVV10 single point (18 atoms, 75 k-points): 86 s on 4 vCPUs (Intel Xeon).", "Together these used 10 vCPU-minutes."]}}